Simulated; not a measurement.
{"material": "amorphous Ge₃₉Te₃₂Se₂₉", "nominal_atomic_percent": {"Ge": 39.0, "Se": 29.0, "Te": 32.0}, "how_its_cells_were_made": "A learned potential (a NEP) cooled 6 melts of about 100 atoms (starting temperature 1200 K) at 0.7 K/ps, under 0.3 GPa, and another, PET-MAD, annealed them. VASP, in r²SCAN+rVV10 without spin, then relaxed each glass's atoms and volume at 0 K. The melts were cooled under a load, which was chosen to bring six trial glasses near their measured densities. So fast a quench leaves more disorder than a real glass has, and the composition may really crystallise or unmix.", "cell": "Number 6 of 6. One cell's values scatter about the glass's.", "atoms_in_the_cell": {"Ge": 39, "Se": 29, "Te": 32}, "structure": {"method": "A learned potential's quench, last relaxed in r²SCAN+rVV10 by our DFT code.", "cubic_cell_side_angstrom": 14.623, "positions_angstrom": {"Ge": [[2.92, 6.07, 6.45], [11.86, 12.27, 11.34], [5.23, 13.54, 11.73], [9.45, 10.12, 9.04], [12.47, 4.53, 10.05], [7.38, 14.15, 4.54], [6.58, 2.04, 14.55], [2.75, 2.34, 6.42], [0.96, 11.98, 5.54], [10.4, 1.15, 7.07], [10.17, 9.84, 12.47], [14.02, 13.58, 13.82], [7.79, 4.77, 6.31], [8.46, 9.82, 5.5], [10.59, 5.09, 3.62], [1.03, 3.29, 8.98], [7.53, 8.64, 0.33], [4.72, 6.4, 14.12], [10.16, 3.72, 9.8], [12.16, 3.32, 0.81], [12.45, 13.96, 4.68], [7.5, 6.21, 9.99], [1.02, 11.73, 13.41], [6.19, 11.94, 8.18], [2.65, 7.03, 2.53], [3.03, 0.43, 13.99], [1.21, 10.67, 11.09], [4.56, 4.87, 8.04], [0.6, 6.9, 9.61], [7.24, 9.77, 2.57], [9.68, 1.31, 2.66], [11.18, 2.77, 4.07], [3.86, 9.51, 13.04], [7.79, 12.36, 0.37], [4.35, 9.17, 8.75], [2.62, 3.5, 1.65], [6.98, 2.46, 11.57], [2.83, 10.43, 2.18], [14.03, 11.59, 2.28]], "Se": [[3.2, 4.62, 14.12], [2.45, 1.45, 8.62], [4.27, 8.14, 1.12], [9.9, 8.87, 14.62], [11.89, 2.85, 6.35], [10.71, 5.19, 1.2], [6.9, 10.16, 9.56], [13.6, 2.45, 9.73], [9.92, 1.4, 9.41], [9.6, 8.55, 7.1], [12.93, 14.33, 11.85], [4.22, 11.08, 7.17], [3.78, 0.94, 11.82], [1.49, 12.53, 3.06], [7.11, 14.4, 13.65], [13.23, 6.13, 8.47], [8.37, 1.46, 5.95], [8.57, 6.06, 4.35], [4.49, 7.37, 11.97], [12.41, 10.63, 12.98], [9.37, 5.41, 8.32], [9.97, 8.3, 10.7], [11.56, 13.73, 6.98], [5.93, 4.2, 10.1], [9.45, 13.64, 3.23], [3.58, 10.73, 10.8], [0.15, 14.39, 5.97], [6.42, 8.89, 4.63], [2.26, 8.79, 4.04]], "Te": [[0.42, 12.22, 9.16], [12.34, 13.22, 1.17], [4.42, 1.32, 1.4], [13.28, 7.71, 2.42], [9.02, 4.2, 12.07], [2.15, 0.66, 4.57], [0.48, 9.82, 0.56], [13.01, 11.14, 4.7], [3.34, 12.49, 14.33], [6.26, 6.8, 7.42], [10.57, 1.34, 0.19], [12.53, 11.13, 9.05], [0.85, 4.24, 6.5], [7.43, 2.53, 2.51], [5.24, 3.03, 6.21], [13.51, 2.71, 2.93], [12.54, 6.51, 4.72], [5.93, 12.0, 2.35], [0.58, 6.17, 1.15], [6.01, 14.32, 9.21], [0.64, 0.98, 0.25], [13.86, 3.62, 13.47], [2.0, 4.99, 10.64], [14.53, 8.43, 11.56], [8.2, 12.26, 6.5], [6.56, 10.33, 13.22], [3.91, 5.0, 3.51], [12.56, 5.8, 12.34], [7.2, 6.04, 0.13], [9.74, 10.08, 3.27], [1.67, 8.21, 7.62], [9.3, 12.22, 11.8]]}}, "density": {"method": "The volume that VASP's r²SCAN+rVV10 gave after the learned potential's quench.", "known_error": "It was about 4% under the measured density in 32 chalcogenide glasses and films.", "g_per_cm3": 4.89}, "thermal_conductivity": {"method": "Calculated by the harmonic theory of Allen and Feldman, in r²SCAN+rVV10 without spin, by our plane-wave PAW DFT code. That relaxed the cell's atoms again at its volume, to 0.003 eV/Å, and found its force constants by perturbation theory, at 300 eV and Γ. They were interpolated to 4×4×4 wavevectors, with the long-ranged forces of the Born charges. A mode's diffusivity sums its couplings to the others by the heat flux, and we gave that sum's delta function a Gaussian's standard deviation of 0.34 meV, which is four spacings of the lower half of the modes. The modes have Bose–Einstein statistics, and the structure is frozen at every temperature. Anharmonicity, the long free paths of sound waves, any electrons' heat and a film's interfaces are left out.", "known_error": "It usually reads low, and it failed its check on changes. For about 35 chalcogenide glasses and films at room temperature, it gave a median of about 0.75 of the measured value, and 0.6 to 1.15 for eight in ten. Most bulk selenides read about 0.7, as did Ge₂Sb₂Te₅, the best-measured film, while one laboratory's films and two Te-rich glasses mostly read high. It followed the changes among bulk Ge–Ga–Se glasses, but among like tellurides it did worse than assuming none. Other temperatures are unchecked, and many such glasses soften or crystallise below 600 K.", "at_300_k_w_per_m_k": 0.145, "along_x_y_and_z_at_300_k_w_per_m_k": [0.139, 0.141, 0.156], "by_temperature_w_per_m_k": {"100 K": 0.133, "150 K": 0.14, "200 K": 0.143, "250 K": 0.145, "300 K": 0.145, "400 K": 0.146, "500 K": 0.147, "600 K": 0.147}}, "dielectric_response": {"method": "Perturbation theory in r²SCAN+rVV10 by our DFT code, on one shifted k-point, with the ions' part from the harmonic modes at Γ. One soft mode can dominate that part in a cell.", "known_error": "These weren't checked against measurements, and defect levels in a quenched cell's gap can inflate them. In 99 chalcogenide cells the electronic constant was a median 6% above that of a method in VASP, and the static one 9%. In this cell, the program warned that the k-points may be too few for this response.", "electronic_dielectric_constant": 11.1, "static_dielectric_constant": 18.2, "mean_born_charges_e": {"Ge": 2.21, "Se": -1.9, "Te": -0.96}}, "run_times": ["r²SCAN+rVV10 relaxation, perturbation theory with a field and Allen–Feldman sums in our DFT code (100 atoms): 1,165 s on 16 vCPUs (AMD EPYC)."]}